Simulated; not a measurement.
{"formula": "Y3ScPd4", "space_group": "Pmmm", "property": "plasma frequency and Fermi velocity", "method": {"name": "r²SCAN", "program": "The DFT code and BoltzTraP2 26.3.1", "known_error": "In our tests on 28 metals, its plasma frequencies missed the measured ones by 13% in the median and were mostly too high, most of all in the magnets Fe and FeSn, at 1.7 and 2.6 times the measured."}, "notes": ["BoltzTraP2 interpolated the bands from 3822 irreducible k-points. The sums over the Fermi surface are at 300 K, without spin–orbit coupling. The plasma frequency is Drude's, unscreened. All electrons are taken to have one mean free path λ, which isn't calculated. Correlations that make electrons heavier are left out."], "values": {"plasma_frequency_eV": 5.61, "rms_fermi_velocity_1e5_m_per_s": 6.57, "resistivity_times_mean_free_path_1e-16_ohm_m2": 10.6, "lowest_plasma_frequency_eV": 5.1, "highest_plasma_frequency_eV": 6.05, "resistivity_times_mean_free_path_along_best_axis_1e-16_ohm_m2": 9.38, "resistivity_times_mean_free_path_along_worst_axis_1e-16_ohm_m2": 12.3}, "structure": {"cell": {"a": 3.448, "b": 4.872, "c": 9.784}, "sites": [["Y", "1a", 0, 0, 0], ["Y", "2r", 0, 0.5, 0.2555], ["Sc", "1c", 0, 0, 0.5], ["Pd", "1f", 0.5, 0.5, 0], ["Pd", "1h", 0.5, 0.5, 0.5], ["Pd", "2s", 0.5, 0, 0.2688]], "relaxed_in": "r²SCAN", "starting_structure": "a calculated one from the Alexandria database"}, "ground_state": {"method": "r²SCAN", "program": "dft", "energy_above_hull_meV_per_atom": 39, "magnetic_order": "none"}, "notes_on_the_results": {"notes": ["The plasma frequency is 6.05 eV along a, 5.63 along b and 5.10 along c, with a root mean square of 5.61. On their own k-mesh, these sums have 0.57 states per eV and atom at the Fermi level.", "The resistivity times λ is 9.38 × 10⁻¹⁶ Ω m² along a, 10.4 along b and 12.3 along c, with a harmonic mean of 10.6."]}, "run_times": {"this_property": ["r²SCAN single point with band energies (8 atoms, 270 k-points, bands at 90 k-points): 21 s on 4 vCPUs (AMD EPYC).", "r²SCAN single point with band energies, 11 runs (8 atoms, 270 k-points): from 9 s (bands at 225 k-points) to 23 s (bands at 1,274 k-points) on 16 vCPUs (AMD EPYC), summing to 2.8 min.", "BoltzTraP2, band interpolation and Boltzmann transport, 4 runs (8 atoms, 7 bands): from 7 s (90 irreducible k-points) to 16 s (1,470 irreducible k-points) on 4 vCPUs (AMD EPYC), summing to 38 s.", "BoltzTraP2, band interpolation and Boltzmann transport (8 atoms, 7 bands, 3,822 irreducible k-points): 64 s on 32 vCPUs (AMD EPYC).", "Together these used 83 vCPU-minutes."]}}